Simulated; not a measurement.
{"property": "energy of a planar fault", "host": "BP", "host_structure": "zinc-blende", "fault": "twin lamella three spacings thick on (1 1 1)", "series": ["The twin lamella three spacings thick on (1 1 1) in zinc-blende crystals", "Planar faults in zinc-blende BP"], "definition": "The energy is the excess over the perfect crystal, for each unit of the fault's area. The energy is the whole inclusion's, with both its faces. A negative energy means that the faulted crystal lies below the perfect one.", "method": "r²SCAN, with plane waves and PAW, in a periodic cell of 42 atoms with no vacuum, and one fault in its 55 Å. The stacking defines the structure, so none was searched for. The atoms and the cell relaxed along the normal, keeping the threefold symmetry. The plane waves faded out smoothly about a cutoff of 300 eV, with Gaussian smearing of 0.01 eV, and energies are taken to zero width. It was relaxed on 8×8×1 k-points, and its energy is on 14×14×1. The DFT code's search for lower electronic states ran on each final structure, and included magnetic ones. HSE06, PBEsol and LDA repeated it as single points on r²SCAN's structures, at 300, 300 and 300 eV. The structures were scaled by 0.996 for PBEsol and 0.990 for LDA, which brings the pure host to that functional's own volume. HSE06 took the coarser mesh, and its energies add r²SCAN's change from that to the finer one. TASK gave band edges alone. There is no spin–orbit coupling, and no vibration or temperature. Neighbours are listed out to 2.40 Å, or to 1.22 times the nearest one's distance if that is more.", "known_errors": "Against measured intrinsic, I2 and single Shockley faults in 20 semiconductors, the median error was 10% (6 mJ/m²) in r²SCAN, 11% in HSE06, 18% in PBEsol and 29% in LDA. r²SCAN missed by a factor of 1.7 to 4.6 in ZnO, where it was low, and in GaN, InN, BeO, ZnS and ZnSe, where it was high. Other stackings' energies weren't checked. Cells half as long again moved 14 faults' energies by 1.2 mJ/m² (0.5%) on average, and at most by 9 (2.5%).", "fault_energy_mJ_per_m2": {"r2SCAN": 39.2, "HSE06": 42.8, "PBEsol": -0.5, "LDA": 0.5}, "agreement": "A method is within 2 of zero, so the sign is unsure. They span 43.3, or 209% of their mean size.", "band_edges": {"about": "These are one-electron levels of the repeated cell, with no exciton. Each shift is from the perfect crystal's edge, aligned by the atoms' potentials midway between faults, and a narrowing over the gap means that the bands overlap. r²SCAN looked for the edges at the crystal's valleys and along lines of the plane's zone, and the other functionals took its best k-points, which are in the cell's first two reciprocal vectors. A share is a level's within 6 Å of a fault's middle, where 24% of the atoms lie. A level that the fault binds weakly or repels depends on the faults' spacing, and on the field that their steps of potential leave between them. A shift away from the gap comes from the repetition, and a lone fault has none. Against 12 measured falls of an exciton's energy at stacking faults, HSE06's narrowing had a median error of 23% (0.03 eV). It was within 15% for six of seven faults in 4H-SiC and 78% too large for the (4,1) fault, and 31 to 52% too small in GaN, ZnO and GaAs. Other boundaries' levels weren't checked. Cells half as long again moved five narrowings by 0.02 eV (14%) on average, and more than doubled 3C-SiC's, which is polar.", "HSE06": {"perfect_gap_eV": 1.959, "narrowing_eV": 0.006, "last_filled_level": {"shift_eV": 0.044, "share_near_a_fault": 0.55, "k_in_the_plane": [0.0, 0.0]}, "first_empty_level": {"shift_eV": 0.038, "share_near_a_fault": 0.04, "k_in_the_plane": [0.417, 0.0]}}, "r2SCAN": {"perfect_gap_eV": 1.41, "narrowing_eV": 0.004, "last_filled_level": {"shift_eV": 0.041, "share_near_a_fault": 0.53, "k_in_the_plane": [0.0, 0.0]}, "first_empty_level": {"shift_eV": 0.037, "share_near_a_fault": 0.04, "k_in_the_plane": [0.417, 0.0]}}, "TASK": {"perfect_gap_eV": 1.479, "narrowing_eV": 0.003, "last_filled_level": {"shift_eV": 0.043, "share_near_a_fault": 0.52, "k_in_the_plane": [0.0, 0.0]}, "first_empty_level": {"shift_eV": 0.04, "share_near_a_fault": 0.03, "k_in_the_plane": [0.417, 0.0]}}, "agreement_on_the_narrowing": "Every method is within 0.01 of zero."}, "rise_in_an_electron's_potential_energy_across_the_fault_towards_the_cation_face_eV": {"r2SCAN": -0.092, "HSE06": -0.098, "PBEsol": -0.096, "LDA": -0.098}, "at_the_fault_r2SCAN": {"energy_for_each_cell_of_the_plane_meV": 21.8, "area_of_that_cell_ang2": 8.91, "on_the_coarser_mesh_mJ_per_m2": 40.2, "expansion_along_the_normal_ang": 0.048, "before_relaxing_mJ_per_m2": 53.6, "layers_by_cubic_or_hexagonal_stacking": "ccccccccchcchcccccccc", "nearest_inequivalent_atoms": [{"element": "B", "height_ang": -4.93, "stacking": "hexagonal", "neighbours_ang": "3 P at 1.965, 1 P at 1.988", "bader_charge_e": 0.65}, {"element": "P", "height_ang": -2.95, "stacking": "hexagonal", "neighbours_ang": "3 B at 1.966, 1 B at 1.988", "bader_charge_e": -0.67}, {"element": "B", "height_ang": -2.29, "stacking": "cubic", "neighbours_ang": "1 P at 1.961, 3 P at 1.966", "bader_charge_e": 0.68}, {"element": "P", "height_ang": -0.33, "stacking": "cubic", "neighbours_ang": "4 B at 1.963", "bader_charge_e": -0.68}, {"element": "B", "height_ang": 0.33, "stacking": "cubic", "neighbours_ang": "4 P at 1.964", "bader_charge_e": 0.69}, {"element": "P", "height_ang": 2.29, "stacking": "cubic", "neighbours_ang": "4 B at 1.964", "bader_charge_e": -0.67}, {"element": "B", "height_ang": 2.95, "stacking": "hexagonal", "neighbours_ang": "3 P at 1.965, 1 P at 1.988", "bader_charge_e": 0.65}, {"element": "P", "height_ang": 4.93, "stacking": "hexagonal", "neighbours_ang": "3 B at 1.966, 1 B at 1.988", "bader_charge_e": -0.67}]}, "perfect_crystal_r2SCAN": {"space_group": "F-43m (216)", "unstrained_cell_to_which_the_indices_refer": {"a_ang": 4.536, "b_ang": 4.536, "c_ang": 4.536, "alpha": 90.0, "beta": 90.0, "gamma": 90.0}, "bulk_modulus_at_fixed_shape_and_sites_GPa": 169, "unstrained_gap_eV": 1.41, "atoms": [{"element": "P", "neighbours_ang": "4 B at 1.964", "bader_charge_e": -0.68}, {"element": "B", "neighbours_ang": "4 P at 1.964", "bader_charge_e": 0.68}]}, "structure_r2SCAN": {"space_group": "P3m1 (156)", "cell_ang": [[3.208, 0.0, 0.0], [1.604, 2.778, 0.0], [0.0, 0.0, 55.049]], "atoms_ang": ["B 0.000 0.000 -0.023", "P 0.000 0.000 1.941", "B 3.208 1.852 2.596", "P 3.208 1.852 4.560", "B 1.604 0.926 5.215", "P 1.604 0.926 7.179", "B 0.000 0.000 7.834", "P 0.000 0.000 9.798", "B 3.208 1.852 10.453", "P 3.208 1.852 12.417", "B 1.604 0.926 13.072", "P 1.604 0.926 15.037", "B 0.000 0.000 15.691", "P 0.000 0.000 17.656", "B 3.208 1.852 18.310", "P 3.208 1.852 20.274", "B 1.604 0.926 20.929", "P 1.604 0.926 22.892", "B 0.000 0.000 23.548", "P 0.000 0.000 25.536", "B 1.604 0.926 26.195", "P 1.604 0.926 28.157", "B 3.208 1.852 28.811", "P 3.208 1.852 30.774", "B 0.000 0.000 31.430", "P 0.000 0.000 33.418", "B 3.208 1.852 34.077", "P 3.208 1.852 36.039", "B 1.604 0.926 36.693", "P 1.604 0.926 38.657", "B 0.000 0.000 39.312", "P 0.000 0.000 41.276", "B 3.208 1.852 41.931", "P 3.208 1.852 43.895", "B 1.604 0.926 44.550", "P 1.604 0.926 46.514", "B 0.000 0.000 47.169", "P 0.000 0.000 49.133", "B 3.208 1.852 49.788", "P 3.208 1.852 51.752", "B 1.604 0.926 52.407", "P 1.604 0.926 54.371"]}, "run_times": ["r²SCAN relaxation of the perfect crystal, in the DFT code (2 atoms): 7 s on 8 vCPUs (AMD EPYC).", "r²SCAN relaxation of a fault, with single points of it and of the perfect crystal, in the DFT code (42 atoms): 101 s on 16 vCPUs (Intel Xeon Platinum 8488C).", "HSE06 single points on r²SCAN's structures, in the DFT code (42 atoms): 342 s on 16 vCPUs (Intel Xeon).", "PBEsol search for the perfect crystal's volume, in the DFT code (2 atoms): 4 s on 8 vCPUs (AMD EPYC).", "PBEsol single points on r²SCAN's structures, in the DFT code (42 atoms): 30 s on 16 vCPUs (Intel Xeon).", "LDA search for the perfect crystal's volume, in the DFT code (2 atoms): 3 s on 8 vCPUs (AMD EPYC).", "LDA single points on r²SCAN's structures, in the DFT code (42 atoms): 41 s on 16 vCPUs (Intel Xeon).", "TASK single points on r²SCAN's structures, in the DFT code (42 atoms): 147 s on 16 vCPUs (Intel Xeon Platinum 8259CL)."]}